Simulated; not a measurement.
{"formula": "RbFeMo2O8", "space_group": "P-3m1", "property": "the optical frequencies, with the atoms that move in each", "method": {"name": "lattice dynamics at Γ, starting from the crystal as relaxed in rVV10", "program": "VASP 6.6.1", "run_in": "rVV10", "as_run": ["VASP calculated the vibrations at Γ from displacements in rVV10, for the relaxed crystal, in its magnetic order and averaged over that order's domains."], "in_general": "The harmonic frequencies at the zone centre of the primitive cell are calculated in the ground state's own method and magnetic order, for a metal or an insulator. They leave out the longitudinal shift, anharmonicity and the rest of the zone, so they can't show that a crystal is stable. Against 15 or more crystals' measurements, r²SCAN's and HSE06's highest frequency was typically 2 or 3% off, more if soft. Our DFT code gives the force constants, or VASP the forces on displaced atoms, from which our own scripts take them. The scripts impose the crystal's symmetry and the acoustic sum rule, and find the modes."}, "notes": ["VASP calculated the vibrations at Γ from displacements in rVV10, for the relaxed crystal, in its magnetic order and averaged over that order's domains."], "caution": "Some of these results are doubtful; see the notes after them.", "values": {"lowest_optical_vibration_at_Γ_in_cm⁻¹": -47, "highest_vibration_at_Γ_without_the_longitudinal_shift_in_cm⁻¹": 914}, "structure": {"cell": {"a": 5.751, "c": 7.359}, "sites": [["Rb", "1a", 0, 0, 0], ["Fe", "1b", 0, 0, 0.5], ["Mo", "2d", "1/3", "2/3", 0.2604], ["O", "2d", "1/3", "2/3", 0.0228], ["O", "6i", 0.1617, 0.8383, 0.3376]], "relaxed_in": "rVV10", "starting_structure": "a calculated one from the Materials Project"}, "notes_on_the_results": {"notes": ["Optical vibrations at Γ in cm⁻¹, each with the element that has the largest share of its kinetic energy: 47i (100% O), 65 (×2, 73% O), 65 (×2, 75% Rb), 115 (100% O), 122 (80% Rb), 138 (×2, 70% O), 141 (×2, 89% O), 150 (77% Mo), 204 (×2, 76% Fe), 250 (59% Fe), 279 (×2, 96% O), 320 (×2, 93% O), 325 (×2, 85% O), 336 (66% O), 343 (×2, 73% O), 348 (96% O), 709 (×2, 79% O), 739 (×2, 79% O), 826 (83% O), 885 (81% O), 907 (98% O), 914 (100% O). In a polar crystal these are the transverse frequencies.", "An imaginary frequency means that in rVV10 the crystal would distort along that vibration. Moving the atoms along the vibration at 47i cm⁻¹ would lower the space group to P-3.", "By site, the lowest vibration's kinetic energy is 100% O2.", "With an imaginary vibration, no element's frequency in step with its copies is given, nor the root mean square of all."], "on_the_method": {"caveats": ["An imaginary frequency means that in rVV10 the crystal would distort along that vibration."]}}, "run_times": {"this_calculation": ["VASP, rVV10 forces in one displaced cell for Γ phonons, 22 runs (24 atoms, 60 k-points, spin-polarised): 11 to 39 min each on 16 vCPUs, summing to 7.7 h."]}}